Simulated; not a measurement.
{"step": "AlH(iPr-amd)* → Al(iPr-amd)* + H*", "abbreviations": {"iPr-amd": "N,N'-diisopropylacetamidinate, C8H17N2"}, "face": "η₂-CuAl(001)", "about": "Part of a network of reactions for the thermal atomic layer deposition of CuAl on itself. The slab was cut from the crystal at rev-vdW-DF2's lattice (a = 12.064, b = 4.085, c = 6.914 Å), and is 11.3 Å thick, with its lowest 70% of atoms held and Al and Cu outermost. That cell is monoclinic, with β = 124.9°. In rev-vdW-DF2 it had the lowest surface energy of 43 endings of 6 low-index faces that aren't polar, each in its smallest cell, at chemical potentials midway between those of the film's equilibria with its two neighbouring solids. In rev-vdW-DF2's tests of this slab with Cl, CO and an adatom, a finer k-mesh than the energies' moved an energy of adsorption by up to 0.02 eV (1.6%), a wider cell (where the site was the same) by 0.01 eV (1.1%), and more held layers by 0.05 eV (3.6%), where the percentages are of those energies' mean size. The film is taken to be this form of the crystal, though it may grow in another, or be amorphous.", "method": "Plane-wave PAW DFT in our DFT code. rev-vdW-DF2 made the structures and vibrations, from starts that learned potentials proposed, and r²SCAN+rVV10, optB88-vdW and RPBE are single points on those structures. optB88-vdW is close kin to rev-vdW-DF2, so their agreement shows little, and RPBE has no dispersion, so it binds large fragments too weakly. A star marks what is adsorbed. Each fragment is alone in its cell on a clean face, where a film that grows is crowded and rough. Energies are electronic, with no zero-point energy unless they say so. The slab is Al72Cu66, with its lowest 96 atoms held, in a cell of 1.48 nm² by 30 Å, with a dipole correction. Its k-mesh is 2×2 shifted for structures and 3×3 shifted for energies, which are extrapolated from a Gaussian smearing of 0.2 eV. Each energy had a search for lower electronic states. rev-vdW-DF2's also tested for a magnet, and the other methods have spin only where it found one. Wavenumbers are with the slab held still, so by the reduced mass the stretch of a bond to one of its atoms is too low, by up to about half where that atom is much the lighter. Reactants and products are each at their lowest found, and apart, from runs that aren't among those timed here. Atoms count as bonded within 1.22 times the sum of their covalent radii plus 0.1 Å, and hollows of different stacking aren't told apart.", "search": "The learned potential PET-MAD began 18 scans and 40 guesses with the bonds half made, and refined the lowest, which it also tried at 24 other places. Another learned potential climbed from 32 copies of the lowest tops. A second search began from a low pose of AlH(iPr-amd)* that DFT had relaxed, and DFT also tried pulling that apart. DFT tried 7 of the lowest paths, and a lower one may exist. Moves between sites and conformers are taken to be faster than the step. One calculator jumped between all these structures, which is the likely cause of any warning on its trajectory's energy.", "known_errors": ["Against 15 barriers of small molecules on Ru, Rh, Ir and NiAl, derived from measurements (three are those of functionals that match molecular beams, one of them RPBE), the mean absolute error was 0.41 eV (46% of the mean size) in rev-vdW-DF2, 0.50 (55%) in r²SCAN+rVV10, 0.35 (39%) in optB88-vdW and 0.16 (18%) in RPBE. On average rev-vdW-DF2 put the 7 from the gas 0.56 eV (77%) too low, the 5 splittings on the surface 0.29 eV (31%) too low and the 3 recombinations 0.28 eV (22%) too high. In rev-vdW-DF2, 29 differences between them of over 0.2 eV (0.87 on average) were 58% off, and 86% had the right sign. So rev-vdW-DF2 missed our pass mark (0.2 eV and 25%, with differences under 50% off and 85% right in sign). RPBE met it. Trends between faces are barely tested. No measured case had a halogen, a precursor or a large ligand, or was on Mo or a silicide.", "In all 26 whole reactions that were checked against tabulated enthalpies (of metal halides, carbonyls and RuO₄), all four methods put the way from the gaseous precursor to the film too far uphill, by a mean 1.6 to 1.9 eV a molecule (47% to 57% of the mean size). Their spread doesn't show this error, and how it's shared among the steps is unknown.", "A random 162 steps were searched again on PET-MAD alone, about three times as hard and from another seed. In rev-vdW-DF2 its top was over 0.1 eV lower (about 14% of a typical barrier) in 24, and that much higher in 11. Only 10 of the lower ones were converged saddles that lead to the products, and those were at most 0.5 eV lower.", "As a test of the program alone, VASP made r²SCAN+rVV10 single points on the same structures for 1099 steps of smaller fragments without spin. Its barriers differed from our DFT code's by a mean 0.004 eV (0.6% of their mean size), and by at most 0.03."], "outcome": "The top is a saddle that was converged on DFT's forces, with a negative curvature along its mode. DFT relaxations from its two sides gave the structures before and after it. Those could stop at 0.05 eV/Å, so either may be a shelf and no true minimum.", "top_above_the_reactants_eV": {"rev-vdW-DF2": 1.03, "r²SCAN+rVV10": 1.09, "optB88-vdW": 1.08, "RPBE": 0.12, "range": "0.97 eV, 117% of their mean size (0.06 eV without RPBE)"}, "reaction_energy_eV": {"rev-vdW-DF2": 0.71, "r²SCAN+rVV10": 0.84, "optB88-vdW": 0.76, "RPBE": 0.2, "range": "0.64 eV, 102% of their mean size (0.13 eV without RPBE)", "signs": "agree"}, "rates": {"about": "By transition-state theory, at kT/h over the highest in free energy of the top and the two sides, with no tunnelling, diffusion or count of equivalent paths. Where two fragments meet, a constant is per site, and is to be multiplied by both coverages. The adsorbate's atoms vibrate harmonically on a rigid slab, with imaginary modes and those under 50 cm⁻¹ raised to that, which understates the entropy of what is loosely bound.", "°C": [200, 300, 400], "forward": {"rev-vdW-DF2_zero_point_change_to_the_top_eV": -0.01, "rev-vdW-DF2_prefactor_over_the_top_at_300_°C_per_s": "4.0e+15", "log10_rate_constant_per_s": {"rev-vdW-DF2": [4.6, 6.7, 8.1], "r²SCAN+rVV10": [4.0, 6.1, 7.6], "optB88-vdW": [4.1, 6.2, 7.7], "RPBE": [12.7, 13.1, 13.1], "range": [8.7, 7.0, 5.5], "range_without_RPBE": [0.6, 0.6, 0.5]}}, "backward": {"rev-vdW-DF2_zero_point_change_to_the_top_eV": -0.01, "rev-vdW-DF2_prefactor_over_the_top_at_300_°C_per_s": "4.0e+13", "log10_rate_constant_per_s": {"rev-vdW-DF2": [10.3, 10.9, 11.3], "r²SCAN+rVV10": [11.0, 11.5, 11.8], "optB88-vdW": [10.3, 10.9, 11.3], "RPBE": [13.0, 12.9, 12.6], "range": [2.7, 2.0, 1.3], "range_without_RPBE": [0.7, 0.6, 0.5]}}}, "in_rev-vdW-DF2": {"apart": {"AlH(iPr-amd)*": "Al to 2 Al and 1 Cu; C to 1 Al; N to 1 Al (×2)", "Al(iPr-amd)*": "Al to 3 Al and 2 Cu; N to 1 Al", "H*": "H to 1 Al"}, "along_the_path": {"before": {"eV_against_the_top_on_the_structures_mesh": -0.47, "parting_Al1–H29_Å": 1.77, "bonded": "Al to 1 Al and 1 Cu; H to 1 Al"}, "top": {"eV_against_the_top_on_the_structures_mesh": 0.0, "parting_Al1–H29_Å": 2.91, "bonded": "Al to 1 Al and 1 Cu; H to 1 Al"}, "after": {"eV_against_the_top_on_the_structures_mesh": -0.12, "parting_Al1–H29_Å": 3.82, "bonded": "Al to 1 Al and 1 Cu; H to 1 Al"}}, "at_the_top": {"bonds_to_the_slab_Å": {"Al1–Cu(s)": [2.27], "Al1–Al(s)": [3.04], "H29–Al(s)": [1.63]}, "own_bonds_Å": {"Al1–C6": 2.34, "C2–C6": 1.5, "Al1–N7": 1.93, "C6–N7": 1.34, "N7–C8": 1.46, "C8–C10": 1.53, "C8–C14": 1.53, "Al1–N18": 1.93, "C6–N18": 1.34, "N18–C19": 1.46, "C19–C21": 1.53, "C19–C25": 1.53}, "bader_charge_e": 0.12, "bader_charges_e": {"Al1": 1.76, "C2": 0.02, "C6": 0.97, "N7": -1.37, "C8": 0.39, "C10": 0.02, "C14": 0.02, "N18": -1.37, "C19": 0.39, "C21": 0.02, "C25": 0.02}, "work_function_eV": {"clean": 4.1, "with_it": 3.0}, "d_band_centre_of_the_bonded_atoms_when_clean_eV": -3.42, "largest_move_of_a_slab_atom_Å": 0.52, "wavenumbers_cm-1": "78i 33 38 43 55 70 72 86 91 100 118 145 172 206 217 227 253 263 273 291 383 401 412 428 440 456 486 517 560 562 613 813 820 868 893 898 911 924 926 1009 1009 1061 1107 1113 1128 1150 1157 1241 1292 1297 1318 1325 1346 1347 1350 1366 1368 1406 1415 1422 1424 1426 1429 1433 1440 1441 1447 1462 1483 1651 2893 2902 2918 2918 2925 2928 2961 2985 2986 2992 2994 3007 3011 3014 3016 3018 3064", "structure_Å": "Al1 0.00 0.00 2.12; C2 0.31 0.68 5.88; H3 1.09 1.45 5.98; H4 -0.62 1.06 6.31; H5 0.64 -0.20 6.45; C6 0.15 0.32 4.44; N7 -0.97 0.50 3.71; C8 -2.21 1.12 4.17; H9 -2.36 0.86 5.23; C10 -3.37 0.55 3.37; H11 -3.26 0.78 2.30; H12 -4.33 0.98 3.70; H13 -3.43 -0.55 3.47; C14 -2.13 2.65 4.04; H15 -1.30 3.06 4.62; H16 -3.07 3.11 4.39; H17 -1.98 2.94 2.98; N18 1.11 -0.22 3.68; C19 2.49 -0.45 4.11; H20 2.50 -0.58 5.21; C21 3.02 -1.73 3.48; H22 4.05 -1.93 3.81; H23 2.39 -2.59 3.72; H24 3.05 -1.63 2.38; C25 3.37 0.76 3.76; H26 4.41 0.59 4.09; H27 2.99 1.69 4.22; H28 3.38 0.91 2.67; H29 1.23 2.63 1.91; Cu(s) 0.03 0.20 -0.14; Al(s) -0.72 -2.21 0.15; Al(s) 0.85 2.61 0.32"}}, "notes": ["Whatever has over nine atoms other than H is in a wider cell than the rest. Each energy is taken against its own cell's clean slab.", "In RPBE the top lies below the reactants or the products, so the barrier is only the rise to the higher of those."], "run_times": ["a search for a fragment's poses with the learned potential PET-MAD (167 atoms): 2,280 s on 16 vCPUs (Intel Xeon).", "a search for a step's saddles with the learned potential PET-MAD, 2 runs (167 atoms): 2,212 to 3,053 s each on 16 vCPUs (AMD EPYC, Intel Xeon).", "rev-vdW-DF2 search for a saddle and its ends in our DFT code, with the learned potential PET-MAD choosing the steps, 4 runs (167 atoms): 2,019 to 4,003 s each on 16 vCPUs (Intel Xeon).", "rev-vdW-DF2 relaxation of a slab in our DFT code (138 atoms): 83 s on 16 vCPUs (AMD EPYC).", "rev-vdW-DF2 single point on a slab in our DFT code, with a search for lower electronic states, 3 runs (138 to 167 atoms): 58 to 892 s each on 16 vCPUs (AMD EPYC, Intel Xeon).", "r²SCAN+rVV10 single point on a slab in our DFT code, with a search for lower electronic states, 2 runs (138 to 167 atoms): 311 to 482 s each on 16 vCPUs (AMD EPYC, Intel Xeon).", "optB88-vdW single point on a slab in our DFT code, with a search for lower electronic states, 2 runs (138 to 167 atoms): 238 to 242 s each on 16 vCPUs (Intel Xeon).", "RPBE single point on a slab in our DFT code, with a search for lower electronic states, 2 runs (138 to 167 atoms): 166 to 292 s each on 16 vCPUs (Intel Xeon).", "searches for saddles and their ends with a learned potential, and not DFT (167 atoms): 22 s on one shared H100.", "rev-vdW-DF2 force constants of an adsorbate by finite differences in our DFT code, 5 runs (167 atoms): 1,150 to 1,562 s each on 16 vCPUs (AMD EPYC)."]}